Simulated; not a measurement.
{"formula": "CaMgSi2O6", "space_group": "C2/c", "property": "point defect", "of": {"defect": "Mg on Ca's site"}, "method": {"name": "r²SCAN supercell at one k-point, searched from several starting structures in PBEsol, corrected for its size, and set against HSE06's band edges", "program": "VASP 6.6.1, with our DFT code for the band edges and the permittivity, and pydefect 0.10.1 for the correction"}, "notes": ["Charges from +2 to −2 were calculated, in a supercell of 60 atoms whose images lie 9.6 Å apart. There, at one mean-value k-point, away from Γ, VASP relaxed 17 defect structures with PBEsol, and then, with r²SCAN, the best at each charge that the defect held. A relaxation stops, often at its first step in the second functional, once it is predicted to gain under 4 meV more in the first or 8 meV in the second, and that gain is counted. One that runs out of steps may have up to 50 meV left. The size correction (after Kumagai and Oba) uses a static permittivity of 6.0 to 7.0 by axis.", "An electron that might trap itself beside it wasn't sought. Only the nearest neighbours are listed, so longer bonds may be left out. HSE06 often makes so wide a gap too narrow, by a few tenths of an eV or, in the widest, by over 2 eV, so levels may lie further from one edge or both than is given, and one just inside the true gap may be missed. The edges' error also passes into the formation energies of charged states, and of those with a shallow or localised carrier.", "The remaining notes are on the crystal's structure and ground state.", "The gap in r²SCAN is typically 20 to 30% too narrow, by our tests."], "caution": "Some of these results are doubtful; see the notes after them.", "values": {"host_band_gap_eV": 6.5, "stable_charges": [0], "transition_levels": [], "formation_energy_with_fermi_level_at_valence_band_top_eV": {"0": -0.04}, "formation_energy_with_fermi_level_in_mid_gap_eV": -0.04, "growth_for_these_energies": {"favours_the_defect": "most", "chemical_potentials_from_elements_at_0_K_eV": {"Mg": -1.53, "Ca": -2.51}, "in_equilibrium_with": ["the phases into which the crystal would decompose, in its place", "solid CaSiO₃ from the Materials Project", "solid Ca₃Mg₅Si₈O₂₄ from the Materials Project"]}}, "structure": {"cell": {"a": 10.012, "b": 9.699, "c": 5.505, "beta": 110.84}, "sites": [["Ca", "4e", 0, 0.107, 0.25], ["Mg", "4e", 0, 0.7601, 0.25], ["Si", "8f", 0.1996, 0.417, 0.1987], ["O", "8f", 0.1143, 0.2751, 0.1114], ["O", "8f", 0.1272, 0.096, 0.6861], ["O", "8f", 0.1547, 0.4882, 0.4315]], "relaxed_in": "r²SCAN", "starting_structure": "a calculated one from the Materials Project"}, "ground_state": {"method": "r²SCAN", "program": "our DFT code", "energy_above_hull_meV_per_atom": 80, "magnetic_order": "none"}, "notes_on_the_results": {"notes": ["Aligned by the mean electrostatic potential, HSE06's valence-band top lies 0.84 eV below r²SCAN's, and its conduction-band bottom 0.30 eV above r²SCAN's, whose gap is 5.36 eV with the supercell's settings. Unless it is said below, a deep level stays put while those edges move, so its depth changes by that edge's shift.", "At a charge of 0, it has 6 O at 2.09 to 2.32 Å, where Ca had 6 O at 2.27 to 2.44 Å. At a charge of +1 the defect has the localised hole. 82% of its orbital is on one O. The O's bond to Si, of 1.61 Å, lengthens by 0.10 Å, and its 2 bonds to Mg, of 1.95 to 2.09 Å, lengthen by between 0.13 and 0.23 Å.", "These energies put the crystal 65 meV per atom above its competing phases of other formulas, so it is taken as level with them, which narrows the chemical potentials' range or fixes them.", "The following capture's numbers are only for information, and aren't settled, since the energy of one of its two charges isn't. At a charge of +1 the defect can capture an electron from the conduction-band bottom, which frees 5.37 eV. The atoms then move, by 2.1 amu^½ Å in mass-weighted distance, and give 1.41 eV to phonons, so the emission peaks at 3.96 eV. Of that relaxation, 0.46 eV is the correction for the cell's size, mostly for the ions' polarisation beyond it. The motion and its forces are only those within the cell. By the forces that set off that motion, the phonons' mean energy is 79 meV, and so the Huang–Rhys factor is 18. That makes the band 0.79 eV wide at half its height in the cold, and 0.82 eV at 300 K. The two states' parabolas cross 2.8 eV up, which is the classical barrier to capture without light. Any error in HSE06's gap passes into these energies.", "A hole traps itself beside it by 1.13 eV, and in the perfect crystal by 1.01 eV, so the defect hardly binds it, and the energy and levels at a charge of +1 aren't counted.", "These numbers aren't settled, and are only for information. With the Fermi level at the valence-band top, the formation energy came out at 1.52 eV at a charge of +2 and −1.17 eV at +1. A localised carrier's energy is from an orbital of the distorted cell without it, and moves with its band edge from r²SCAN to HSE06. Counted from the valence-band top, the runs put the level (+1/0) at 1.13 eV.", "O₂ is taken as no richer than at 1000 K and 1 bar, and all else is at 0 K. No growth is in equilibrium with so unstable a crystal. Its own atoms' chemical potentials are on average 0.06 eV higher than those that are used, and one element's may be many times that, which would shift the formation energies, but not the levels. When neutral it costs about nothing, so it mixes freely with the host.", "The remaining notes are on the crystal's structure and ground state.", "The crystal lies 80 meV per atom above another structure of this formula, a measured one (COD 1000007) in space group C2/c too but with its atoms arranged differently."], "on_the_method": {"known_error": "This sort of defect wasn't checked systematically, but donors' levels deeper than 0.1 eV were 0.4 eV from measured ones on average, and anion vacancies' 0.6 eV; formation energies were 0.5 eV off for Schottky and Frenkel pairs, nearly all in halides, and a like calculation of neutral oxygen vacancies was 0.8 eV off."}}, "run_times": {"this_property": ["Our DFT code, r²SCAN single point (20 atoms, 36 k-points): 12 s on 4 vCPUs (AMD EPYC).", "Our DFT code, HSE06 single point with band energies (20 atoms, 24 k-points, bands at 1 k-point): 49 s on 16 vCPUs (AMD EPYC).", "Our DFT code, r²SCAN single point with band energies (20 atoms, 75 k-points, bands at 4 k-points): 17 s on 4 vCPUs (AMD EPYC).", "Our DFT code, r²SCAN DFPT Γ-point phonons, permittivity and Born charges with their ground state (20 atoms, 36 k-points, further k-points of its own for the field's response): 26 s on 16 vCPUs (AMD EPYC).", "pydefect, finite-size charge corrections, 18 runs: 2 to 3 s each on 4 vCPUs (AMD EPYC), summing to 46 s.", "Its runs, timed or not, include those on the perfect crystal, and any on an element, but not those behind its hull of competing phases."]}}